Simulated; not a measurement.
{"formula": "CaTi2F10", "space_group": "C2", "property": "effective masses", "method": {"name": "r²SCAN without spin–orbit coupling or phonons, as the bare bands' conductivity masses, averaged over each edge's carriers at 300 K", "program": "The DFT code and BoltzTraP2 26.3.1"}, "notes": ["A carrier's mass is the harmonic mean over directions.", "The distance to the next band is the least at one k-point, among the states within 0.1 eV of the edge.", "A density-of-states mass gives the effective density of states at 300 K, and can lie under the conductivity mass where a band isn't parabolic.", "Values are capped at 50 mₑ. A heavier mass is only rough, and the interpolation's noise can make it far too light.", "Coordinates of k are in the reciprocal axes of the conventional cell.", "The remaining notes are on the crystal's structure and ground state.", "The gap of a halide in r²SCAN is typically 25 to 35% too narrow, by our tests."], "caution": "Some of these results are doubtful; see the notes after them.", "values": {"electron_mass_mₑ": 14, "electron_masses_by_direction_mₑ": {"along c": 4.9, "along b": "over 50", "normal to the bc plane": "over 50"}, "electron_density_of_states_mass_mₑ": 22, "effective_density_of_conduction_states_at_300_K_per_cm3": 2.6e+21, "conduction_bottom_at": "zone-boundary point k = (0.5, 0.5, 0)", "distance_to_the_next_conduction_band_eV": 0.06, "hole_mass_mₑ": 14, "hole_masses_by_direction_mₑ": {"at 12° from the normal to the bc plane": 9.7, "along b": 11, "at 12° from c": "over 50"}, "hole_density_of_states_mass_mₑ": 11, "effective_density_of_valence_states_at_300_K_per_cm3": 8.8e+20, "valence_top_at": "Γ", "distance_to_the_next_valence_band_eV": 0.02}, "structure": {"cell": {"a": 9.067, "b": 6.547, "c": 7.738, "beta": 117.09}, "sites": [["Ca", "2a", 0, 0, 0], ["Ti", "4c", 0.0096, 0.4609, 0.258], ["F", "2a", 0, 0.3993, 0], ["F", "2b", 0, 0.5029, 0.5], ["F", "4c", 0.0189, 0.7309, 0.1954], ["F", "4c", 0.0181, 0.181, 0.7515], ["F", "4c", 0.2275, 0.44, 0.3844], ["F", "4c", 0.2238, 0.4902, 0.862]], "relaxed_in": "r²SCAN", "starting_structure": "a calculated one from the Materials Project"}, "ground_state": {"method": "r²SCAN", "program": "dft", "energy_above_hull_meV_per_atom": 38, "magnetic_order": "none"}, "notes_on_the_results": {"notes": ["Electrons, whose edge lies at the zone-boundary point k = (0.5, 0.5, 0): 4.92 mₑ along c, 80 along b and 4800 normal to the bc plane, with a harmonic mean of 13.9. Their density-of-states mass, with all bands and valleys, is 22.2 mₑ. At the edge's own wavevector, the next band lies 0.09 eV higher. Among the states within 0.1 eV of the edge, that vertical distance falls to about 0.06 eV.", "Holes, whose edge lies at Γ: 9.70 mₑ at 12° from the normal to the bc plane, 11.4 along b and 52 at 12° from c, with a harmonic mean of 14.3. Their density-of-states mass, with all bands and valleys, is 10.7 mₑ. At the edge's own wavevector, the next band lies 0.12 eV lower. Among the states within 0.1 eV of the edge, that vertical distance falls to about 0.02 eV.", "The remaining notes are on the crystal's structure and ground state.", "The crystal lies 38 meV per atom above another structure of this formula, one from our own calculations in space group Pban."], "on_the_method": {"known_error": "We have no test on bands as narrow as its electrons' and holes', whose masses depend strongly on the functional, and whose real carriers often hop as small polarons."}}, "run_times": {"this_property": ["r²SCAN single point with band energies, 4 runs (13 atoms, 48 k-points): from 11 s (bands at 80 k-points) to 18 s (bands at 320 k-points) on 16 vCPUs (AMD EPYC), summing to 65 s.", "BoltzTraP2, band interpolation and Boltzmann transport (13 atoms, 9 bands, 336 irreducible k-points): 6 s on 4 vCPUs (AMD EPYC).", "Together these used 18 vCPU-minutes."]}}